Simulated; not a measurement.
{"formula": "InVF6", "space_group": "P-31c", "property": "band gap and magnetic moments under pressure", "method": {"name": "r²SCAN+U (U = 1 eV on V), from cells of slightly less and more volume with the shape and atoms relaxed, at 0 K", "program": "dft", "known_error": "In our tests of r²SCAN on nine mostly stiff crystals without moments, the gap's dE/d ln V was on average 1.0 eV from the measured one and its dE/dP 7 meV per GPa, though a soft crystal's error per GPa can be many times that, and those tests say nothing of a magnet's slopes."}, "notes": ["The remaining notes are on the crystal's structure and ground state.", "In our tests on five chlorides and bromides, the gap in r²SCAN with a U was up to 1.5 eV too narrow. We have tested no fluoride, whose gap may be several eV too narrow.", "r²SCAN+U can choose the wrong magnetic order, or give one to a crystal that really has none."], "caution": "Some of these results are doubtful; see the notes after them.", "structure": {"cell": {"a": 5.061, "c": 9.472}, "sites": [["In", "2c", "1/3", "2/3", 0.25], ["V", "2b", 0, 0, 0], ["F", "12i", 0.0181, 0.3201, 0.1202]], "relaxed_in": "r²SCAN+U (U = 1 eV on V)", "starting_structure": "a calculated one from the Alexandria database"}, "values": {"gap_slope_with_pressure_meV_per_GPa": -20.0, "gap_slope_with_log_volume_eV": 0.76, "least_direct_gap_slope_with_log_volume_eV": 0.39, "log_moment_slope_with_log_volume": 0.0, "hydrostatic_bulk_modulus_GPa": 38.1}, "ground_state": {"method": "r²SCAN+U", "program": "dft", "energy_above_hull_meV_per_atom": 7, "band_gap_eV": 1.85, "magnetic_order": "ferromagnetic", "kind_of_order_is_decided_in_this_method": false}, "notes_on_the_results": {"notes": ["With 2% less and more volume (steps of 0.02 in ln V), and the shape and atoms relaxed, in the same magnetic order, the pressure changes by +0.79 and −0.73 GPa, which is a bulk modulus of 38.1 GPa. Each 1% of volume changes a by 0.47% and c by 0.06%.", "The r²SCAN+U gap changes by −15 meV when squeezed and by +15 meV when stretched, so dE/d ln V is 0.76 eV and dE/dP is −20.0 meV per GPa.", "The least direct gap changes by −10 meV when squeezed and by +5 meV when stretched, so its dE/d ln V is 0.39 eV and its dE/dP is −10.3 meV per GPa. The two sides differ, so that slope is rough.", "The integral of the spin density's size, which is 0.26 μB per atom, changes by 0.00% when squeezed and by 0.00% when stretched, so d ln m/d ln V is 0.00. The net moment doesn't change.", "A slope of under 1 eV in the volume is within the method's error, so even its sign is unsure.", "The remaining notes are on the crystal's structure and ground state.", "The magnetic order is undecided, since the lowest states are too close to rank with confidence."]}, "run_times": {"this_property": ["r²SCAN+U relaxation in a fixed cell, 5 runs (16 atoms, 256 k-points, spin-polarised): from 10 s (1 step) to 41 s (4 steps) on 16 vCPUs (AMD EPYC), summing to 1.9 min.", "r²SCAN+U single point with band energies, 3 runs (16 atoms, 256 k-points, bands at 29 k-points, spin-polarised): 11 to 12 s each on 16 vCPUs (AMD EPYC), summing to 35 s.", "Together these used 39 vCPU-minutes."]}}